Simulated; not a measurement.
{"formula": "CsYHgSe3", "space_group": "Cmcm", "property": "relaxed structure and ground state", "method": {"name": "rVV10", "program": "VASP 6.6.1", "in_general": "The crystal is relaxed with density functional theory in VASP, a plane-wave PAW code, using rVV10, a nonlocal van der Waals functional, with spin. DFT starts from a learned potential's guess (PET-MAD or PET-OMat) where that lies near the starting structure, and from the starting structure too where the guess goes far. A few collinear magnetic orders are tried wherever a moment survives, and the relaxation keeps the starting symmetry unless such an order lowers it. All this is at 0 K, for perfectly ordered crystals, without zero-point energy, spin–orbit coupling or a Hubbard U. VASP gives the energies, forces and stresses, and our own optimiser moves the atoms and the cell, with the stress corrected for the finite cutoff."}, "values": {"volume_Å3_per_atom": 31.85, "density_g_per_cm3": 5.73, "formation_energy_eV_per_atom": -1.231, "band_gap_eV": 1.19, "least_direct_gap_eV": 1.19, "magnetic_order": "none"}, "structure": {"cell": {"a": 4.304, "b": 15.874, "c": 11.187}, "sites": [["Cs", "4c", 0, 0.2566, 0.25], ["Y", "4a", 0, 0, 0], ["Hg", "4c", 0, 0.5512, 0.25], ["Se", "4c", 0, 0.9388, 0.25], ["Se", "8f", 0, 0.3758, 0.5372]], "relaxed_in": "rVV10", "starting_structure": "a measured one from the Crystallography Open Database", "before_relaxation": {"space_group": "Cmcm", "cell": {"a": 4.223, "b": 15.839, "c": 10.997}, "sites": [["Cs", "4c", 0, 0.2563, 0.25], ["Y", "4a", 0, 0, 0], ["Hg", "4c", 0, 0.5472, 0.25], ["Se", "4c", 0, 0.9399, 0.25], ["Se", "8f", 0, 0.3784, 0.5416]]}}, "measured": ["Measured at 153 K: a = 4.223 Å, b = 15.839 Å and c = 10.997 Å (Mitchell et al., Inorganic Chemistry, 2003; COD 4313795). The relaxed volume is 3.9% larger. In the measured cell, the relaxed fractional coordinates put every atom within 0.07 Å of its measured place."], "notes_on_the_results": {"notes": ["Relaxed CsYHgSe₃: space group Cmcm, 12 atoms in the primitive cell, 31.85 Å³ per atom, 5.73 g/cm³", "Neighbours: Cs has 8 Se (2 at 3.61, 2 at 3.73 and 4 at 3.84 Å). Y has 6 Se (4 at 2.95 and 2 at 2.96 Å) [YSe₆ octahedron, angles 85 to 95°]. Hg has 4 Se (2 at 2.65 and 2 at 2.79 Å) [HgSe₄ tetrahedron, angles 101 to 128°]. Se1 has 2 Hg at 2.79 Å, 2 Y at 2.96 Å and 2 Cs at 3.61 Å. Se2 has 1 Hg at 2.65 Å, 2 Y at 2.95 Å and 3 Cs (1 at 3.73 and 2 at 3.84 Å). The shortest Y–Hg distance is 3.62 Å and Cs–Hg 3.91 Å.", "Formation energy: −1.231 eV per atom, from bcc Cs (space group Im-3m), hcp Y (space group P6_3/mmc), bcc Hg (space group Im-3m; rVV10 puts this form 18 meV per atom lower than α-Hg) and trigonal Se (space group P3_121).", "Magnetism: no moments survive from a start with parallel spins.", "Band gap (rVV10): 1.19 eV, direct, at Γ."]}, "run_times": {"this_calculation": ["VASP, rVV10 single point, 2 runs (12 atoms): 2.9 min (20 k-points, spin-polarised, light settings) and 5.7 min (81 k-points) on 16 vCPUs (Intel Xeon).", "The learned potential PET-OMat, finite-difference Hessian to precondition DFT's relaxation (12 atoms): 8 s on 4 vCPUs (Intel Xeon).", "VASP, rVV10 relaxation (12 atoms, 20 k-points, 4 steps): 5.0 min on 16 vCPUs (Intel Xeon).", "VASP, rVV10 single point with band energies (12 atoms, 24 k-points, bands at 53 k-points): 5.4 min on 16 vCPUs (AMD EPYC).", "Together these used 5.1 vCPU-hours."]}}